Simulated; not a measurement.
{"formula": "NiCu2Au4", "space_group": "I4/mmm", "property": "Bader charges", "method": {"name": "r²SCAN, with Bader's analysis of the density", "program": "our DFT code", "known_error": "In our tests on over 100 crystals, our DFT code's and VASP's mean charges of an element differed by 0.01 e in the median, and by about 0.3 e at most, in perchlorates, where our DFT code's match a calculation with all the electrons."}, "notes": ["A Bader charge is not an oxidation state: in a salt it's usually smaller, and in an alloy it also counts how the atoms share the space.", "Our own script averages the atoms' charges, and gives any maximum of the density on a bond between two like atoms of a non-metal or metalloid to those atoms.", "Electrons between the atoms, as in an electride, count as an atom's unless the density has a maximum there.", "The values leave out spin–orbit coupling."], "values": {"mean_charges_e": {"Ni": 0.27, "Cu": 0.39, "Au": -0.26}, "mean_basin_volumes_Å3": {"Ni": 10.8, "Cu": 11.1, "Au": 19.3}}, "structure": {"cell": {"a": 5.615, "c": 7.004}, "sites": [["Ni", "2a", 0, 0, 0], ["Cu", "4c", 0, 0.5, 0], ["Au", "8f", 0.25, 0.25, 0.25]], "relaxed_in": "r²SCAN", "starting_structure": "a calculated one from the Alexandria database"}, "ground_state": {"method": "r²SCAN", "program": "our DFT code", "energy_above_hull_meV_per_atom": 66, "magnetic_order": "none"}, "run_times": {"this_property": ["Our DFT code, r²SCAN single point with Bader charges (7 atoms, 10×10×10 k-mesh): 41 s on 4 vCPUs (Intel Xeon)."]}}